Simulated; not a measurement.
{"formula": "Ta3Sb2S6", "space_group": "P6_3/mcm", "property": "Mössbauer parameters", "of": {"nucleus": "121Sb"}, "method": {"name": "r²SCAN", "program": "dft", "known_error": "In our tests its isomer shifts missed 16 measured ones by 0.5 mm/s on average, and its quadrupole couplings missed 83 measured ones of various elements, three of them Sb's, by 10% in the median."}, "notes": ["The parameters are for atoms at rest. Velocities are for the γ ray of 37.13 keV. The coupling is eQVzz, for the ground level's tabulated quadrupole moment Q of −543 mb (Stone, IAEA, INDC(NDS)-0833, 2021).", "The isomer shift is against InSb, from the density at the nucleus by a straight line that is fitted to the measured shifts of 16 sites. In our tests that line put InSb itself at +0.47 mm/s, and not at zero. How well it ranks similar crystals hasn't been tested.", "Spin–orbit coupling is left out, which can move the gradients at and beside Ta and Sb. In our tests it moved some heavy elements' by next to nothing, and Bi's in Bi₂Se₃ by over half."], "values": {"sites": {"Sb": {"isomer_shift_mm_per_s": -5.25, "quadrupole_coupling_mm_per_s": -13.58, "Vzz_1e21_V_per_m2": 31.0, "asymmetry": 0, "Vzz_axis": "along c (towards a neighbouring S)"}}}, "structure": {"cell": {"a": 5.723, "c": 17.119}, "sites": [["Ta", "6g", 0.3264, 0, 0.25], ["Sb", "4d", "1/3", "2/3", 0], ["S", "4e", 0, 0, 0.1568], ["S", "8h", "1/3", "2/3", 0.1602]], "relaxed_in": "r²SCAN", "starting_structure": "a guess, made by putting other elements into another crystal's structure, and relaxing or resizing it with learned potentials"}, "ground_state": {"method": "r²SCAN", "program": "dft", "energy_above_hull_meV_per_atom": 22, "magnetic_order": "none"}, "notes_on_the_results": {"notes": ["By Löwdin's projections, Sb's valence shell holds 1.90 s and 2.81 p electrons, of which the p orbital along the axis of Vzz holds 0.72 electrons, and the two across it 1.05 each on average. These counts move charge from anions to cations, so they compare only between sites with like neighbours, and to about 0.03 electron. In our tests such counts followed large changes of a gradient, but not always those of about 10%. In a few test crystals an s electron was worth about −19 mm/s of shift, and a p electron +1."]}, "run_times": {"this_property": ["r²SCAN single point with electric field gradients, 2 runs (22 atoms): 8 s (243 k-points) and 22 s (484 k-points) on 16 vCPUs (Intel Xeon).", "r²SCAN single point (22 atoms, 243 k-points): 10 s on 16 vCPUs (AMD EPYC).", "Together these used 11 vCPU-minutes."]}}